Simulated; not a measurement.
{"formula": "Tl2CdSnSe4", "space_group": "I-42m", "property": "cell", "units": {"volume": "Å³ per atom", "a": "Å", "c": "Å"}, "notes": ["A calculated cell leaves out zero-point and thermal expansion, unless its method names them.", "The starting structure is a calculated one, made by putting other elements into a structure from the Materials Project or the Crystallography Open Database and relaxing it with the learned potential PET-OMat, with 8 atoms in the primitive cell.", "A method without structure_from relaxed the crystal itself. Its time sums all of its runs on this crystal, with any search of magnetic orders. A method with structure_from starts from that ground state, whose runs its time leaves out, and so does one with relaxed_again_from, which then relaxes the crystal by its own method. Runs on elements and free atoms, which many crystals share, are mostly left out too. Machines differ, so like runs' times can differ severalfold. K-points are counted before symmetry."], "calculated": {"the local density approximation": [{"method": "LDA", "program": "our DFT code", "values": {"volume": 25.88, "a": 7.848, "c": 6.724}, "vCPU_hours": 0.14, "longest_run": "Our DFT code, LDA single point (8 atoms, 6×6×6 k-mesh): 42 s on 4 vCPUs (Intel Xeon)"}], "GGAs": [{"method": "AM05", "program": "VASP 6.6.1", "values": {"volume": 27.95, "a": 8.075, "c": 6.858}}, {"method": "BLYP", "program": "our DFT code", "values": {"volume": 33.4, "a": 8.618, "c": 7.196}, "vCPU_hours": 0.12, "longest_run": "Our DFT code, BLYP relaxation (8 atoms, 144 k-points, 4 steps): 37 s on 4 vCPUs (Intel Xeon)"}, {"method": "PBE", "program": "VASP 6.6.1", "values": {"volume": 29.83, "a": 8.261, "c": 6.994}}, {"method": "PBE", "program": "our DFT code", "values": {"volume": 29.83, "a": 8.261, "c": 6.994}, "vCPU_hours": 0.1, "longest_run": "Our DFT code, PBE single point with band energies (8 atoms, 5×5×5 k-mesh, bands at 59 k-points): 20 s on 4 vCPUs (AMD EPYC)"}, {"method": "PBEsol", "program": "our DFT code", "values": {"volume": 27.1, "a": 7.973, "c": 6.821}, "vCPU_hours": 0.12, "longest_run": "Our DFT code, PBEsol relaxation (8 atoms, 5×5×5 k-mesh, 7 steps): 21 s on 4 vCPUs (AMD EPYC)"}, {"method": "PBEsol", "program": "VASP 6.6.1", "values": {"volume": 27.11, "a": 7.974, "c": 6.821}}, {"method": "revPBE", "program": "our DFT code", "values": {"volume": 31.73, "a": 8.459, "c": 7.096}, "vCPU_hours": 0.16, "longest_run": "Our DFT code, revPBE relaxation (8 atoms, 192 k-points, 5 steps): 79 s on 4 vCPUs (Intel Xeon)"}, {"method": "RPBE", "program": "our DFT code", "values": {"volume": 32.55, "a": 8.543, "c": 7.137}, "vCPU_hours": 0.1, "longest_run": "Our DFT code, RPBE relaxation (8 atoms, 144 k-points, 4 steps): 23 s on 4 vCPUs (AMD EPYC)"}], "GGAs with dispersion forces": [{"method": "BEEF-vdW", "program": "VASP 6.6.1", "values": {"volume": 30.76, "a": 8.343, "c": 7.071}}, {"method": "optB86b-vdW", "program": "VASP 6.6.1", "values": {"volume": 27.99, "a": 8.05, "c": 6.912}}, {"method": "optB88-vdW", "program": "VASP 6.6.1", "values": {"volume": 28.84, "a": 8.135, "c": 6.972}}, {"method": "PBE+D3", "program": "our DFT code", "values": {"volume": 27.62, "a": 8.013, "c": 6.883}, "vCPU_hours": 0.11, "longest_run": "Our DFT code, PBE+D3 single point with band energies (8 atoms, 5×5×5 k-mesh, bands at 59 k-points): 29 s on 4 vCPUs (Intel Xeon)"}, {"method": "rev-vdW-DF2", "program": "VASP 6.6.1", "values": {"volume": 28.21, "a": 8.074, "c": 6.923}}, {"method": "revPBE+D3", "program": "our DFT code", "values": {"volume": 27.13, "a": 7.951, "c": 6.866}, "vCPU_hours": 0.12, "longest_run": "Our DFT code, revPBE+D3 relaxation (8 atoms, 5×5×5 k-mesh, 5 steps): 23 s on 4 vCPUs (AMD EPYC)"}, {"method": "rVV10", "program": "VASP 6.6.1", "values": {"volume": 29.33, "a": 8.18, "c": 7.014}}, {"method": "vdW-DF-cx", "program": "VASP 6.6.1", "values": {"volume": 27.24, "a": 7.97, "c": 6.861}}, {"method": "vdW-DF2", "program": "VASP 6.6.1", "values": {"volume": 32.81, "a": 8.51, "c": 7.247}}, {"method": "vdW-DF3-opt2", "program": "VASP 6.6.1", "values": {"volume": 27.91, "a": 8.043, "c": 6.904}}], "meta-GGAs": [{"method": "LAK", "program": "VASP 6.6.1", "values": {"volume": 31.33, "a": 8.404, "c": 7.098}}, {"method": "MS2", "program": "VASP 6.6.1", "values": {"volume": 27.91, "a": 8.066, "c": 6.865}}, {"method": "OFR2", "program": "VASP 6.6.1", "values": {"volume": 27.54, "a": 8.016, "c": 6.858}}, {"method": "r²SCAN", "program": "our DFT code", "values": {"volume": 28.87, "a": 8.162, "c": 6.934}, "vCPU_hours": 0.11, "longest_run": "Our DFT code, r²SCAN relaxation (8 atoms, 192 k-points, 5 steps): 48 s on 4 vCPUs (Intel Xeon)"}, {"method": "r²SCAN", "program": "VASP 6.6.1", "values": {"volume": 28.86, "a": 8.161, "c": 6.933}}, {"method": "r²SCAN", "program": "ABINIT 10.8.3", "values": {"volume": 28.87, "a": 8.161, "c": 6.935}}, {"method": "r²SCAN+D3", "program": "our DFT code", "values": {"volume": 27.98, "a": 8.062, "c": 6.889}, "vCPU_hours": 0.15, "longest_run": "Our DFT code, r²SCAN+D3 relaxation (8 atoms, 192 k-points, 5 steps): 60 s on 4 vCPUs (Intel Xeon)"}, {"method": "r²SCAN+D4", "program": "our DFT code", "values": {"volume": 29.14, "a": 8.169, "c": 6.986}, "vCPU_hours": 0.11, "longest_run": "Our DFT code, r²SCAN+D4 relaxation (8 atoms, 192 k-points, 4 steps): 26 s on 4 vCPUs (AMD EPYC)"}, {"method": "r²SCAN+rVV10", "program": "our DFT code", "values": {"volume": 27.85, "a": 8.045, "c": 6.885}, "vCPU_hours": 0.11, "longest_run": "Our DFT code, r²SCAN+rVV10 single point with band energies (8 atoms, 5×5×5 k-mesh, bands at 59 k-points): 16 s on 4 vCPUs (AMD EPYC)"}, {"method": "SCAN", "program": "VASP 6.6.1", "values": {"volume": 28.53, "a": 8.129, "c": 6.908}}], "hybrid functionals": [{"method": "B3LYP", "program": "our DFT code", "values": {"volume": 32.06, "a": 8.494, "c": 7.111}, "vCPU_hours": 0.67, "longest_run": "Our DFT code, B3LYP single point with band energies (8 atoms, 4×4×4 k-mesh, bands at 2 k-points): 57 s on 16 vCPUs (AMD EPYC)"}, {"method": "HSE06", "program": "our DFT code", "values": {"volume": 29.23, "a": 8.202, "c": 6.951}, "vCPU_hours": 0.5, "longest_run": "Our DFT code, r²SCAN relaxation (8 atoms, 192 k-points, 5 steps): 48 s on 4 vCPUs (Intel Xeon)"}, {"method": "HSE06+D3", "program": "our DFT code", "values": {"volume": 26.57, "a": 7.903, "c": 6.806}, "vCPU_hours": 0.61, "longest_run": "Our DFT code, HSE06+D3 relaxation (8 atoms, 32 k-points, 5 steps): 67 s on 16 vCPUs (AMD EPYC)"}, {"method": "HSEsol", "program": "our DFT code", "values": {"volume": 27.37, "a": 8.004, "c": 6.836}, "vCPU_hours": 0.83, "longest_run": "Our DFT code, HSEsol relaxation (8 atoms, 3×3×3 k-mesh, 6 steps): 91 s on 16 vCPUs (AMD EPYC)"}, {"method": "PBE0", "program": "our DFT code", "values": {"volume": 29.13, "a": 8.192, "c": 6.946}, "vCPU_hours": 0.53, "longest_run": "Our DFT code, r²SCAN relaxation (8 atoms, 192 k-points, 5 steps): 48 s on 4 vCPUs (Intel Xeon)"}, {"method": "r²SCAN0", "program": "our DFT code", "values": {"volume": 28.73, "a": 8.149, "c": 6.921}, "vCPU_hours": 0.73, "longest_run": "Our DFT code, r²SCAN0 single point with band energies (8 atoms, 4×4×4 k-mesh, bands at 1 k-point): 68 s on 16 vCPUs (AMD EPYC)"}, {"method": "r²SCANh", "program": "our DFT code", "values": {"volume": 28.81, "a": 8.155, "c": 6.93}, "vCPU_hours": 0.5, "longest_run": "Our DFT code, r²SCAN relaxation (8 atoms, 192 k-points, 5 steps): 48 s on 4 vCPUs (Intel Xeon)"}]}, "without_a_value": [{"methods": ["revTPSS in VASP"], "why": "Our set-up doesn't run it."}, {"methods": ["r²SCAN-L in VASP"], "why": "Our set-up doesn't run it."}]}